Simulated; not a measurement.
{"formula": "SrMo6Te6", "space_group": "P-6", "property": "Bader charges", "method": {"name": "r²SCAN+rVV10, with Bader's analysis of the density", "program": "our DFT code", "known_error": "In our tests on over 100 crystals, our DFT code's and VASP's mean charges of an element differed by 0.01 e in the median, and by about 0.3 e at most, in perchlorates, where our DFT code's match a calculation with all the electrons."}, "notes": ["Sites are numbered by element in the order of the structure's list, and are given only where an element's atoms differ by 0.05 e or more.", "A Bader charge is not an oxidation state: in a salt it's usually smaller, and in an alloy it also counts how the atoms share the space.", "Our own script averages the atoms' charges, and gives any maximum of the density on a bond between two like atoms of a non-metal or metalloid to those atoms.", "Electrons between the atoms, as in an electride, count as an atom's unless the density has a maximum there.", "The values leave out spin–orbit coupling."], "caution": "The crystal's structure or ground state is in some doubt; see the notes after the results.", "structure": {"cell": {"a": 9.264, "c": 4.586}, "sites": [["Sr", "1a", 0, 0, 0], ["Mo", "3j", 0.1929, 0.4871, 0], ["Mo", "3k", 0.1528, 0.629, 0.5], ["Te", "3j", 0.417, 0.3648, 0], ["Te", "3k", 0.0261, 0.283, 0.5]], "relaxed_in": "r²SCAN+rVV10", "starting_structure": "a calculated one, made by putting other elements into a structure from the Materials Project or the Crystallography Open Database and relaxing it with the learned potential PET-OMat"}, "values": {"mean_charges_e": {"Sr": 1.48, "Mo": 0.47, "Te": -0.71}, "charges_of_unlike_sites_e": {"Te1": -0.63, "Te2": -0.79}, "mean_basin_volumes_Å3": {"Sr": 19.9, "Mo": 15.3, "Te": 37.6}}, "ground_state": {"method": "r²SCAN+rVV10", "program": "our DFT code", "energy_above_hull_meV_per_atom": 0, "magnetic_order": "none"}, "notes_on_the_results": {"notes": ["The remaining notes are on the crystal's structure and ground state.", "The ground state's bands, in r²SCAN+rVV10, touch or overlap only slightly, and that functional can close a real gap."]}, "run_times": {"this_property": ["Our DFT code, r²SCAN+rVV10 single point with Bader charges (13 atoms, 297 k-points): 20 s on 16 vCPUs (AMD EPYC)."]}}